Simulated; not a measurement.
{"formula": "LaZnFeSnO6", "space_group": "Pc", "property": "altermagnetism and spin splitting", "method": {"name": "r²SCAN+U (U = 2.5 eV on Fe)", "program": "dft", "known_error": "Its classing of a given order agreed with a second analysis for all 137 antiferromagnets in our tests, so it is as sure as the calculated order and structure."}, "notes": ["In the calculated order, spins are opposed in half of the Fe–Fe pairs at 5.41 Å and in all at 5.44 Å. The real crystal's pattern can be another.", "The values leave out spin–orbit coupling.", "The remaining notes are on the crystal's structure and ground state.", "In our tests on oxides, the gap in r²SCAN with a U missed measured ones by 0.5 eV on average, and was about as often too wide as too narrow.", "r²SCAN+U can choose the wrong magnetic order, or give one to a crystal that really has none."], "values": {"is_altermagnet": false, "largest_spin_moment_within_a_sphere_μB": 3.89, "best_other_order_less_best_altermagnet_meV_per_magnetic_atom": -1.7}, "structure": {"cell": {"a": 5.435, "b": 5.812, "c": 9.509, "beta": 124.7}, "sites": [["La", "2a", 0, 0.1948, 0], ["Zn", "2a", 0.4967, 0.1426, 0.4953], ["Fe", "2a", 0.7396, 0.2781, 0.2526], ["Sn", "2a", 0.2272, 0.2753, 0.7436], ["O", "2a", 0.0845, 0.0501, 0.3012], ["O", "2a", 0.3831, 0.4354, 0.2058], ["O", "2a", 0.4734, 0.0683, 0.6909], ["O", "2a", 0.5629, 0.2318, 0.0017], ["O", "2a", 0.8482, 0.2219, 0.4964], ["O", "2a", 0.9741, 0.455, 0.7988]], "relaxed_in": "r²SCAN+U (U = 2.5 eV on Fe)", "starting_structure": "a calculated one from the Alexandria database"}, "ground_state": {"method": "r²SCAN+U", "program": "dft", "energy_above_hull_meV_per_atom": 120, "magnetic_order": "antiferromagnetic"}, "notes_on_the_results": {"notes": ["It isn't an altermagnet, since a translation takes one spin's atoms to the other's, which makes the two spins' bands the same at every k-point. Of the orders that were searched, the best altermagnet lies 1.7 meV per Fe higher. That compares the best order of each sort on the structure and k-points of the search's rougher runs, and so leaves out what each gains by relaxing. The two oppose about the same shares of the near pairs of spins, so a list of orders by those shares may show them as one."]}}